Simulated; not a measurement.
{"formula": "SrIrP", "space_group": "P2_13", "property": "surface energy and work function", "of": {"face": "(1 1 0)", "termination": "half a plane of Sr, with SrIrP at 1.09 Å beneath it as cut"}, "method": {"name": "r²SCAN on a slab", "program": "dft", "known_error": "In our r²SCAN tests, work functions were 0.2 eV too low on average and up to 0.7 (37 faces of 16 crystals), and five elements' mean surface energies within 21% of measurement; compounds' are untested."}, "notes": ["The surface stress is rough: in our test on one face of a metal, it went from 0.8 to 1.9 N/m with the mesh and the thickness.", "The cut leaves half of one plane on each side, and a face that ends in a whole plane can have very different values.", "The cut breaks 7.0 Sr–P (3.25 Å) and 3.5 Ir–P (2.28 Å) bonds per nm², for the two new faces together.", "The slab is bare and stoichiometric. A learned potential (PET-OMat) chose its cut and starting positions, from which r²SCAN relaxed it. A reconstruction may have been missed, and no other thickness was tried.", "The values leave out spin–orbit coupling."], "values": {"surface_energy_J_per_m2": 1.19, "work_function_eV": 2.36, "tensile_surface_stress_averaged_over_directions_N_per_m": 0.6, "outer_atoms_move_out_from_slab_middle_A": {"Sr": -0.24}}, "structure": {"cell": {"a": 6.341}, "sites": [["Sr", "4a", 0.1211, 0.1211, 0.1211], ["Ir", "4a", 0.4082, 0.4082, 0.4082], ["P", "4a", 0.84, 0.84, 0.84]], "relaxed_in": "r²SCAN", "starting_structure": "a calculated one from the Materials Project", "slab": {"atoms": 36, "thickness_A": 13.5, "surface_cell": {"a": 6.34, "b": 8.97, "gamma": 90.0}}}, "ground_state": {"method": "r²SCAN", "program": "dft", "energy_above_hull_meV_per_atom": 0, "magnetic_order": "none"}, "notes_on_the_results": {"notes": ["Another cut of this face gives 1.22 J/m², as the mean of its two sides.", "Another cut of this face gives 1.19 J/m²."]}, "run_times": {"this_property": ["The learned potential PET-OMat, first guess at the structure, which DFT may not use (12 atoms): 11 s on 4 vCPUs (Intel Xeon).", "The learned potential PET-OMat, screening and relaxations of candidate slabs, 3 runs (at most 112 atoms): from 36 s (1 face) to 2.4 min (9 faces) on 16 vCPUs, summing to 4.5 min.", "r²SCAN relaxation in a fixed cell, 7 runs (cell with vacuum): from 44 s (36 atoms, 25 k-points, 4 steps) to 4.8 min (72 atoms, 15 k-points, 6 steps) on 16 vCPUs (AMD EPYC), summing to 13 min.", "r²SCAN single point, 11 runs: from 24 s (12 atoms, 891 k-points) to 4.3 min (72 atoms, 28 k-points, cell with vacuum) on 16 vCPUs (AMD EPYC), summing to 18 min.", "Together these used 9.6 vCPU-hours.", "These runs were for 7 cuts of its faces together."]}}